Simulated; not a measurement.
{"formula": "Pd3Ag2Se2", "space_group": "C2/m", "property": "Bader charges", "method": {"name": "r²SCAN, with Bader's analysis of the density", "program": "our DFT code", "known_error": "In our tests on over 100 crystals, our DFT code's and VASP's mean charges of an element differed by 0.01 e in the median, and by about 0.3 e at most, in perchlorates, where our DFT code's match a calculation with all the electrons."}, "notes": ["A Bader charge is not an oxidation state: in a salt it's usually smaller, and in an alloy it also counts how the atoms share the space.", "Our own script averages the atoms' charges, and gives any maximum of the density on a bond between two like atoms of a non-metal or metalloid to those atoms.", "Electrons between the atoms, as in an electride, count as an atom's unless the density has a maximum there."], "values": {"mean_charges_e": {"Pd": 0.04, "Ag": 0.24, "Se": -0.3}, "mean_basin_volumes_Å3": {"Pd": 16.4, "Ag": 17.6, "Se": 19.8}}, "structure": {"cell": {"a": 11, "b": 3.617, "c": 6.812, "beta": 113.91}, "sites": [["Pd", "2a", 0, 0, 0], ["Pd", "4i", 0.1354, 0, 0.4532], ["Ag", "4i", 0.4143, 0, 0.2739], ["Se", "4i", 0.3292, 0, 0.8121]], "relaxed_in": "r²SCAN", "starting_structure": "a calculated one from the Alexandria database"}, "ground_state": {"method": "r²SCAN", "program": "our DFT code", "energy_above_hull_meV_per_atom": 101, "magnetic_order": "none"}, "run_times": {"this_property": ["Our DFT code, r²SCAN single point with Bader charges (7 atoms, 800 k-points): 32 s on 16 vCPUs (Intel Xeon)."]}}